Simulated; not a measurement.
{"formula": "CaLaAgFeO6", "space_group": "P1", "property": "electric field gradients and quadrupole couplings", "method": {"name": "r²SCAN+U (U = 2.5 eV on Fe)", "program": "dft", "known_error": "In our tests on 74 crystals, none a known magnet or with a U, 83 quadrupole couplings lay typically 10% from the measured ones, but small ones can be far off, and in four salts with nearly degenerate d orbitals Fe's Mössbauer splittings were mostly 1.6 to 3 times too large."}, "notes": ["The gradients are for atoms at rest. Vzz is the tensor's principal value of largest size. A coupling is the size of eQVzz/h, for the isotope's tabulated quadrupole moment Q (Stone, IAEA, INDC(NDS)-0833, 2021). A site's number counts its element's sites in the structure's order.", "The gradients are those of the magnetic state, whose order, uneven filling of the orbitals or slight distortion can give a site a gradient or an asymmetry that the structure's symmetry forbids. Where it makes a site's atoms differ, the largest is given. An NQR line leaves out the hyperfine field of that order, which would split it.", "The remaining notes are on the crystal's structure and ground state.", "In our tests on oxides, the gap in r²SCAN with a U missed measured ones by 0.5 eV on average, and was about as often too wide as too narrow.", "r²SCAN+U can choose the wrong magnetic order, or give one to a crystal that really has none."], "caution": "Some of these results are doubtful; see the notes after them.", "values": {"sites": {"Ag1": {"Vzz_1e21_V_per_m2": -8.53, "asymmetry": 0.11}, "Ag2": {"Vzz_1e21_V_per_m2": -8.16, "asymmetry": 0.37}, "Ca1": {"Vzz_1e21_V_per_m2": -3.11, "asymmetry": 0.38, "isotope": "43Ca", "quadrupole_coupling_size_MHz": 3.07, "highest_NQR_line_MHz": 0.649}, "Ca2": {"Vzz_1e21_V_per_m2": -2.32, "asymmetry": 0.02, "isotope": "43Ca", "quadrupole_coupling_size_MHz": 2.29, "highest_NQR_line_MHz": 0.49}, "La1": {"Vzz_1e21_V_per_m2": -11.1, "asymmetry": 0.63, "Vzz_axis": "at 52° to its shortest bond (to O)", "isotope": "139La", "quadrupole_coupling_size_MHz": 55.3, "highest_NQR_line_MHz": 11.3}, "La2": {"Vzz_1e21_V_per_m2": -13.4, "asymmetry": 0.81, "Vzz_axis": "at 37° to its shortest bond (to O)", "isotope": "139La", "quadrupole_coupling_size_MHz": 66.5, "highest_NQR_line_MHz": 13.3}, "Fe1": {"Vzz_1e21_V_per_m2": -4.45, "asymmetry": 0.17}, "Fe2": {"Vzz_1e21_V_per_m2": -4.95, "asymmetry": 0.25}, "O1": {"Vzz_1e21_V_per_m2": 12.9, "asymmetry": 0.34, "isotope": "17O", "quadrupole_coupling_size_MHz": 7.99, "highest_NQR_line_MHz": 2.35}, "O2": {"Vzz_1e21_V_per_m2": 9.11, "asymmetry": 0.09, "isotope": "17O", "quadrupole_coupling_size_MHz": 5.64, "highest_NQR_line_MHz": 1.69}, "O3": {"Vzz_1e21_V_per_m2": 9.38, "asymmetry": 0.05, "isotope": "17O", "quadrupole_coupling_size_MHz": 5.8, "highest_NQR_line_MHz": 1.74}, "O4": {"Vzz_1e21_V_per_m2": 13.3, "asymmetry": 0.22, "isotope": "17O", "quadrupole_coupling_size_MHz": 8.25, "highest_NQR_line_MHz": 2.45}, "O5": {"Vzz_1e21_V_per_m2": 13.7, "asymmetry": 0.17, "isotope": "17O", "quadrupole_coupling_size_MHz": 8.46, "highest_NQR_line_MHz": 2.52}, "O6": {"Vzz_1e21_V_per_m2": 13.1, "asymmetry": 0.26, "isotope": "17O", "quadrupole_coupling_size_MHz": 8.09, "highest_NQR_line_MHz": 2.4}, "O7": {"Vzz_1e21_V_per_m2": 13.1, "asymmetry": 0.28, "isotope": "17O", "quadrupole_coupling_size_MHz": 8.1, "highest_NQR_line_MHz": 2.39}, "O8": {"Vzz_1e21_V_per_m2": 13.0, "asymmetry": 0.31, "isotope": "17O", "quadrupole_coupling_size_MHz": 8.05, "highest_NQR_line_MHz": 2.37}, "O9": {"Vzz_1e21_V_per_m2": 13.6, "asymmetry": 0.14, "isotope": "17O", "quadrupole_coupling_size_MHz": 8.44, "highest_NQR_line_MHz": 2.52}, "O10": {"Vzz_1e21_V_per_m2": 8.77, "asymmetry": 0.23, "isotope": "17O", "quadrupole_coupling_size_MHz": 5.43, "highest_NQR_line_MHz": 1.61}, "O11": {"Vzz_1e21_V_per_m2": 9.06, "asymmetry": 0.2, "isotope": "17O", "quadrupole_coupling_size_MHz": 5.61, "highest_NQR_line_MHz": 1.67}, "O12": {"Vzz_1e21_V_per_m2": 12.6, "asymmetry": 0.36, "isotope": "17O", "quadrupole_coupling_size_MHz": 7.77, "highest_NQR_line_MHz": 2.27}}}, "structure": {"cell": {"a": 5.62, "b": 5.849, "c": 7.617, "alpha": 89.38, "beta": 89.75, "gamma": 84.58}, "sites": [["Ag", "1a", 0, 0, 0], ["Ag", "1a", 0.4977, 0.4968, 0.4977], ["Ca", "1a", -0.0001, 0.4351, 0.7455], ["Ca", "1a", 0.4824, 0.0615, 0.2452], ["La", "1a", 0.5152, 0.9401, 0.7489], ["La", "1a", 0.9996, 0.5528, 0.2451], ["Fe", "1a", 0.0013, 0.9976, 0.4976], ["Fe", "1a", 0.4992, 0.4911, 0.995], ["O", "1a", 0.0936, 0.0411, 0.7457], ["O", "1a", 0.159, 0.2483, 0.4442], ["O", "1a", 0.2375, 0.3345, 0.0345], ["O", "1a", 0.3096, 0.8008, 0.0491], ["O", "1a", 0.3129, 0.8077, 0.4487], ["O", "1a", 0.3936, 0.5335, 0.75], ["O", "1a", 0.5916, 0.4549, 0.2437], ["O", "1a", 0.6844, 0.1873, 0.9564], ["O", "1a", 0.6967, 0.1942, 0.5465], ["O", "1a", 0.762, 0.6459, 0.9516], ["O", "1a", 0.8534, 0.739, 0.5515], ["O", "1a", 0.8944, 0.9585, 0.2517]], "relaxed_in": "r²SCAN+U (U = 2.5 eV on Fe)", "starting_structure": "a calculated one from the Alexandria database"}, "ground_state": {"method": "r²SCAN+U", "program": "dft", "energy_above_hull_meV_per_atom": 77, "magnetic_order": "antiferromagnetic"}, "notes_on_the_results": {"notes": ["Where the asymmetry is near 1, Vzz's sign and axis say little.", "The remaining notes are on the crystal's structure and ground state.", "The electrons with a U may settle in several states, and this is the lowest that a search found in this cell."]}, "run_times": {"this_property": ["r²SCAN+U single point with electric field gradients (40 atoms, 210 k-points, spin-polarised): 18 min on 16 vCPUs (AMD EPYC)."]}}